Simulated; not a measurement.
{"formula": "CaFeGe2O6", "space_group": "C2/c", "property": "electronic permittivity and Born charges", "method": {"name": "HSE06 perturbation theory, with the ions held, on the structure from r²SCAN+U (U = 2.5 eV on Fe), in its magnetic order", "program": "dft", "known_error": "In our tests of HSE06 on 15 magnetic insulators, beside four in which it gave no value or didn't finish, the electronic permittivity was typically 6% from the measured one, and no crystal's mean error was much over 10%, except in two compounds of Eu, whose values were 20 and 51% too high."}, "notes": ["The indices and the reflectance, at normal incidence, hold well below the gap and above the vibrations, and the polarisability is by Clausius and Mossotti's relation. A single permittivity is a mean over directions, and the single index and the reflectance follow from the mean electronic permittivity. The principal indices are listed lowest first, and the birefringence is their spread.", "Tensors have x along a and y in the plane of a and b, and a Born tensor is that of the atom at its site's listed position, with a row for each direction of the field. An element's sites are numbered in the structure's order.", "The structure's stability wasn't tested in HSE06.", "The remaining notes are on the crystal's structure and ground state.", "In our tests on oxides, the gap in r²SCAN with a U missed measured ones by 0.5 eV on average, and was about as often too wide as too narrow.", "r²SCAN+U can choose the wrong magnetic order, or give one to a crystal that really has none."], "caution": "Some of these results are doubtful; see the notes after them.", "values": {"electronic_permittivity": 3.37, "refractive_index": 1.84, "principal_refractive_indices": [1.819, 1.82, 1.866], "birefringence": 0.047, "reflectance_below_the_gap": 0.087, "electronic_polarisability_Å3_per_formula_unit": 12.8, "electronic_permittivity_tensor": [[3.39, 0, 0.08], [0, 3.31, 0], [0.08, 0, 3.4]], "born_charges_e": [{"site": "Ca", "mean": 2.46, "tensor": [[2.44, 0, 0.08], [0, 2.39, 0], [0.12, 0, 2.55]]}, {"site": "Fe", "mean": 2.39, "tensor": [[2.48, 0, -0.06], [0, 2.51, 0], [0.05, 0, 2.17]]}, {"site": "Ge", "mean": 3.3, "tensor": [[3.17, -0.29, 0.03], [0.15, 3.21, -0.18], [-0.03, 0.05, 3.53]]}, {"site": "O1", "mean": -1.89, "tensor": [[-2.21, 0.15, -0.2], [0.04, -1.74, -0.05], [-0.19, -0.07, -1.7]]}, {"site": "O2", "mean": -1.85, "tensor": [[-1.8, 0.52, -0.14], [0.48, -2.04, 0.16], [-0.17, 0.03, -1.72]]}, {"site": "O3", "mean": -1.99, "tensor": [[-1.62, -0.13, 0.31], [-0.07, -1.88, 0.6], [0.3, 0.69, -2.47]]}]}, "structure": {"cell": {"a": 10.187, "b": 9.056, "c": 5.434, "beta": 103.83}, "sites": [["Ca", "4e", 0, 0.1948, 0.25], ["Fe", "4e", 0, 0.588, 0.25], ["Ge", "8f", 0.2139, 0.0985, 0.7714], ["O", "8f", 0.1117, 0.4053, 0.142], ["O", "8f", 0.1323, 0.258, 0.652], ["O", "8f", 0.1427, 0.0332, 0.0233]], "relaxed_in": "r²SCAN+U (U = 2.5 eV on Fe)", "starting_structure": "a calculated one from the Materials Project"}, "ground_state": {"method": "r²SCAN+U", "program": "dft", "energy_above_hull_meV_per_atom": 6, "magnetic_order": "antiferromagnetic"}, "notes_on_the_results": {"notes": ["Where the gap without exact exchange is narrow or closed, as it is here, HSE06's electronic permittivity can be far off."]}, "run_times": {"this_property": ["HSE06 single point (40 atoms, 20 k-points, spin-polarised): 28 min on 16 vCPUs (AMD EPYC).", "HSE06 DFPT permittivity and Born charges with their ground state (40 atoms, 20 k-points, spin-polarised): 2.2 h on 32 vCPUs (AMD EPYC).", "Together these used 76 vCPU-hours."]}}